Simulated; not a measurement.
{"formula": "SrThP2", "space_group": "R-3m", "property": "band gap", "method": {"name": "HSE06, without phonons or spin–orbit coupling, but for the values that name the coupling", "program": "dft", "known_error": "In our tests on 27 semiconductors to which it gave under 1 eV, HSE06 missed the measured gap by 0.2 eV on average."}, "notes": ["The change that spin–orbit coupling makes to the gap is from HSE06 made self-consistent with it.", "In our tests on 16 gaps under 4 eV, HSE06 with the coupling was 0.2 eV narrower than measured on average, and it can be 1 eV narrower in an ionic crystal.", "Coordinates of k are in the reciprocal axes of the conventional cell."], "values": {"band_gap_eV": 0.89, "gap_type": "indirect", "valence_top_at": "Γ", "conduction_bottom_at": "zone-boundary point k = (0, 0.5, 1)", "least_direct_gap_eV": 1.2, "least_direct_gap_at": "zone-boundary point k = (0, 0.5, 1)", "band_gap_with_spin_orbit_eV": 0.82, "least_direct_gap_with_spin_orbit_eV": 1.09}, "structure": {"cell": {"a": 4.255, "c": 21.02}, "sites": [["Sr", "3a", 0, 0, 0], ["Th", "3b", 0, 0, 0.5], ["P", "6c", 0, 0, 0.2418]], "relaxed_in": "r²SCAN+rVV10", "starting_structure": "a calculated one from the Alexandria database"}, "ground_state": {"method": "r²SCAN+rVV10", "program": "dft", "energy_above_hull_meV_per_atom": 0, "band_gap_eV": 0.71, "band_gap_with_spin_orbit_eV": 0.65, "magnetic_order": "none"}, "run_times": {"this_property": ["HSE06 single point with band energies (4 atoms, 196 k-points, bands at 3 k-points): 12 s on 16 vCPUs (AMD EPYC).", "HSE06 single point (4 atoms, 32 k-points): 4 s on 16 vCPUs (AMD EPYC).", "HSE06+SOC single point (4 atoms, 32 k-points): 14 s on 16 vCPUs (AMD EPYC).", "Together these used 8.0 vCPU-minutes."]}}